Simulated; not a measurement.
{"formula": "Ta5Si3N", "space_group": "P6_3/mcm", "property": "electric field gradients and quadrupole couplings", "method": {"name": "r²SCAN", "program": "dft", "known_error": "In our tests on 74 crystals, 83 quadrupole couplings of various elements lay typically 10% from the measured ones, and within 25% four times in five, though small ones can be far off."}, "notes": ["The gradients are for atoms at rest. Vzz is the tensor's principal value of largest size. A coupling is the size of eQVzz/h, for the isotope's tabulated quadrupole moment Q (Stone, IAEA, INDC(NDS)-0833, 2021). A site's number counts its element's sites in the structure's order.", "Spin–orbit coupling is left out, which can move the gradients at and beside Ta. In our tests it moved some heavy elements' by next to nothing, and Bi's in Bi₂Se₃ by over half."], "caution": "Some of these results are doubtful; see the notes after them.", "values": {"sites": {"Ta1": {"Vzz_1e21_V_per_m2": -18.2, "asymmetry": 0.0, "isotope": "181Ta", "quadrupole_coupling_size_MHz": 1399, "highest_NQR_line_MHz": 300}, "Ta2": {"Vzz_1e21_V_per_m2": 16.7, "asymmetry": 0.0, "isotope": "181Ta", "quadrupole_coupling_size_MHz": 1277, "highest_NQR_line_MHz": 274}, "Si": {"Vzz_1e21_V_per_m2": 4.59, "asymmetry": 0.53}, "N": {"Vzz_1e21_V_per_m2": -0.86, "asymmetry": 0.0, "Vzz_axis": "along c", "isotope": "14N", "quadrupole_coupling_size_MHz": 0.425, "highest_NQR_line_MHz": 0.319}}}, "structure": {"cell": {"a": 7.437, "c": 5.376}, "sites": [["Ta", "4d", "1/3", "2/3", 0], ["Ta", "6g", 0.2352, 0, 0.25], ["Si", "6g", 0.5947, 0, 0.25], ["N", "2b", 0, 0, 0]], "relaxed_in": "r²SCAN", "starting_structure": "a calculated one from the Materials Project"}, "ground_state": {"method": "r²SCAN", "program": "dft", "energy_above_hull_meV_per_atom": 57, "magnetic_order": "none"}, "notes_on_the_results": {"notes": ["By Löwdin's projections, N's p orbital along the axis of Vzz holds 1.40 electrons, and the two across it 1.38 each on average. These counts move charge from anions to cations, so they compare only between sites with like neighbours, and to about 0.03 electron. In our tests an imbalance of under 0.2 electron followed the gradient poorly.", "At Ta1, Ta2 and Si, a coarser mesh of k-points may change the gradient by up to a quarter, or by 0.04 × 10²¹ V/m² where it is small."]}, "run_times": {"this_property": ["r²SCAN single point with electric field gradients (18 atoms, 972 k-points): 13 s on 16 vCPUs (AMD EPYC).", "r²SCAN single point with electric field gradients (18 atoms, 441 k-points): 16 s on 4 vCPUs (AMD EPYC).", "r²SCAN single point (18 atoms, 441 k-points): 24 s on 4 vCPUs (AMD EPYC).", "Together these used 6.1 vCPU-minutes."]}}